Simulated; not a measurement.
{"material": "amorphous La₆₆Hf₂₂Ba₁₂ oxide", "family": "amorphous high-κ oxides", "design": {"base": "La", "second": "Hf", "second_percent": 22, "third": "Ba", "third_percent": 12, "fourth": null, "fourth_percent": 0, "nitrogen": 0}, "nominal_atomic_percent": {"Ba": 4.71, "Hf": 8.63, "La": 25.88, "O": 60.78}, "method": "One cell of this glass, which learned potentials quenched from the melt and DFT then relaxed. One cell's values scatter about the glass's. Springs kept the hot anions from pairing. So fast a quench leaves more disorder than a real glass has, and the composition may really crystallise or unmix. VASP then calculated the cells in r²SCAN+rVV10 at one k-point, without spin. A cell counts as relaxed if no force is over 0.15 eV/Å. A learned potential proposes how the ions follow a strain or a field, and directions in which it slides are pinned. That can leave one cell's modulus a fifth too high. The moduli are Voigt's averages, an upper bound. Neighbours are counted within 1.32 times the cation's usual distance to its three nearest anions, and their means are over the cations. The mean bond length averages each kind of bond's median. The formation energy is from the elements' crystals and molecules, whose runs had their own cutoff and k-meshes, with no correction. The electrons' responses are plain r²SCAN's. The spectrum is of independent electrons on a finer mesh, with the empty bands raised by HSE06's shift. Tauc's line is fitted where α is 30,000 to 200,000 per cm, and no gap is given where it ends well below the cells' lowest transitions. The index is at 633 nm, from ε∞ in a finite field, with that spectrum's dispersion.", "check_against_measurements": {"summary": "Against measurements on dense films and bulk glasses of oxides and oxynitrides, this method's mean error, and its root-mean-square error in a change, were: density 1% low and 5% (45 cases); Young's modulus 18% low and 21% (29 cases); index 1% high and 3% (34 cases); dielectric constant κ 3% low and 37% (76 cases); Tauc gap 13% low and 23% (31 cases, and 1 with no value). Over amorphous materials of all sorts, they were 1% high and 2% for 50 bond lengths, and 1% high and 13% for 53 coordination numbers. No formation energy or thermal conductivity was compared.", "properties": {"density": {"bar": "met", "least_change_taken_as_resolved": "12%"}, "Young's modulus": {"bar": "missed, with an error in a change of 21% (23% among films), against a bar of 11% and 64% for predicting no change", "least_change_taken_as_resolved": "26%"}, "refractive index": {"bar": "missed, with an error in a change of 4.1% among films, against a bar of 3.5% and 19% for predicting no change", "least_change_taken_as_resolved": "7%"}, "dielectric constant κ": {"bar": "missed, with an error in a change of 37% (45% among films), against a bar of 15% and 90% for predicting no change", "least_change_taken_as_resolved": "57%"}, "Tauc gap": {"bar": "missed, with an error in a change of 23%, against a bar of 9% and 39% for predicting no change", "least_change_taken_as_resolved": "26%"}, "mean bond length": {"bar": "missed, with an error in a change of 2.7% among films, against a bar of 2% and 22% for predicting no change", "least_change_taken_as_resolved": "4%"}, "mean coordination number": {"bar": "missed, with an error in a change of 13% (15% among films), against a bar of 10% and 69% for predicting no change", "least_change_taken_as_resolved": "17%"}}}, "known_limit": "In the comparison with measurements, five of nine films with much La or Zr had a calculated κ of 1.6 to 1.8 times the measured one, though two of LaLuO₃ had a third too little. So a rise in κ that comes from adding either may not be real.", "atoms_in_the_cell": {"Ba": 4, "Hf": 9, "La": 26, "O": 61}, "density_g_per_cm3": 6.749, "youngs_modulus_gpa": 86.434, "mean_coordination": 6.436, "mean_bond_length_angstrom": 2.405, "formation_energy_ev_per_atom": -3.643, "static_dielectric_constant": 24.192, "refractive_index": 2.047, "tauc_gap_ev": 4.94, "bulk_modulus_gpa": 79.39, "shear_modulus_gpa": 32.776, "electronic_dielectric_constant": 4.065, "hse06_gap_between_levels_at_gamma_ev": 3.984, "failures": [], "structure_from_the_learned_potential": {"cubic_cell_side_angstrom": 11.839, "positions_angstrom": {"Ba": [[1.075, 9.549, 9.876], [11.099, 9.655, 1.767], [11.453, 4.579, 2.547], [6.926, 9.899, 1.646]], "Hf": [[10.883, 10.92, 5.056], [10.377, 8.208, 7.677], [2.368, 4.264, 5.046], [10.326, 11.51, 8.119], [4.438, 10.388, 8.074], [0.943, 5.445, 8.646], [4.538, 1.655, 5.456], [7.758, 9.93, 9.282], [3.421, 9.583, 1.338]], "La": [[4.294, 0.526, 10.888], [4.824, 7.772, 4.599], [3.396, 7.274, 7.542], [1.385, 1.337, 8.695], [8.674, 1.328, 3.795], [7.655, 5.441, 1.761], [6.386, 3.85, 10.7], [0.859, 7.399, 4.652], [9.798, 4.428, 9.572], [2.233, 1.505, 2.027], [6.522, 4.498, 4.989], [9.125, 7.667, 11.088], [3.975, 5.155, 2.18], [8.43, 0.772, 11.335], [8.747, 7.792, 4.031], [7.073, 10.538, 5.799], [9.837, 5.182, 5.978], [2.498, 10.773, 4.97], [11.663, 2.269, 5.699], [4.812, 7.359, 10.869], [5.7, 1.598, 2.232], [4.161, 4.024, 7.937], [7.043, 6.759, 7.813], [1.158, 6.938, 0.343], [8.126, 2.116, 7.481], [2.575, 3.8, 11.108]], "O": [[4.401, 11.624, 6.389], [4.924, 9.526, 0.04], [6.422, 0.908, 4.619], [1.862, 3.566, 8.932], [5.985, 11.004, 9.056], [5.077, 5.911, 6.424], [5.908, 6.095, 3.322], [3.761, 11.688, 1.259], [1.472, 2.961, 3.747], [2.081, 1.577, 11.226], [3.027, 11.557, 8.975], [2.662, 6.178, 9.76], [0.084, 5.199, 10.476], [8.198, 4.407, 7.648], [5.797, 2.735, 6.712], [3.654, 8.876, 9.155], [2.863, 2.567, 6.341], [3.733, 9.461, 3.3], [9.306, 2.926, 5.414], [11.265, 4.526, 7.72], [8.512, 0.04, 8.895], [8.315, 2.637, 9.914], [5.545, 5.55, 9.266], [2.871, 6.009, 4.139], [8.159, 9.109, 7.351], [0.474, 9.848, 4.104], [1.791, 4.837, 1.19], [2.253, 5.292, 6.91], [6.975, 8.148, 9.852], [4.477, 2.772, 9.904], [8.411, 7.785, 1.564], [9.225, 0.066, 6.137], [2.612, 8.597, 5.84], [0.336, 4.942, 4.975], [0.7, 0.21, 6.098], [0.389, 7.44, 8.157], [9.233, 5.485, 3.493], [5.526, 5.4, 0.393], [6.714, 9.077, 4.186], [3.919, 2.84, 1.318], [4.359, 3.551, 4.347], [6.3, 1.499, 11.719], [0.11, 7.194, 2.482], [9.395, 6.734, 8.669], [10.961, 0.816, 3.912], [10.489, 7.538, 5.735], [1.595, 9.617, 0.639], [11.709, 11.692, 9.519], [8.19, 10.296, 11.239], [11.209, 8.184, 11.521], [9.895, 9.532, 9.214], [9.365, 10.158, 3.982], [8.015, 0.467, 1.777], [3.592, 0.842, 3.838], [5.282, 8.942, 6.84], [7.764, 6.449, 5.649], [3.419, 7.449, 1.032], [8.512, 5.315, 11.382], [10.71, 1.678, 7.838], [7.143, 3.282, 2.825], [11.062, 10.016, 6.912]]}}, "structure_relaxed_by_dft": {"cubic_cell_side_angstrom": 11.839, "positions_angstrom": {"Ba": [[1.068, 9.554, 9.885], [11.09, 9.67, 1.737], [11.446, 4.559, 2.576], [6.952, 9.916, 1.634]], "Hf": [[10.894, 10.949, 5.049], [10.399, 8.219, 7.671], [2.382, 4.27, 5.066], [10.334, 11.513, 8.115], [4.45, 10.386, 8.06], [0.936, 5.446, 8.66], [4.541, 1.642, 5.451], [7.76, 9.927, 9.264], [3.417, 9.561, 1.346]], "La": [[4.278, 0.511, 10.894], [4.858, 7.766, 4.618], [3.361, 7.283, 7.553], [1.382, 1.343, 8.717], [8.686, 1.359, 3.775], [7.65, 5.447, 1.762], [6.381, 3.823, 10.725], [0.87, 7.415, 4.645], [9.784, 4.437, 9.566], [2.199, 1.508, 2.04], [6.547, 4.48, 4.982], [9.119, 7.671, 11.078], [3.965, 5.15, 2.19], [8.428, 0.747, 11.31], [8.762, 7.802, 4.007], [7.124, 10.541, 5.761], [9.836, 5.209, 5.988], [2.508, 10.771, 4.959], [11.657, 2.291, 5.716], [4.804, 7.343, 10.861], [5.689, 1.569, 2.229], [4.185, 4.005, 7.934], [7.033, 6.76, 7.807], [1.137, 6.92, 0.337], [8.134, 2.113, 7.473], [2.582, 3.795, 11.117]], "O": [[4.395, 11.622, 6.377], [4.936, 9.512, 0.062], [6.43, 0.911, 4.612], [1.865, 3.583, 8.943], [5.988, 10.999, 9.064], [5.071, 5.871, 6.435], [5.907, 6.084, 3.32], [3.762, 11.673, 1.271], [1.49, 2.97, 3.76], [2.036, 1.587, 11.237], [3.038, 11.557, 8.959], [2.631, 6.209, 9.799], [0.055, 5.2, 10.478], [8.166, 4.413, 7.635], [5.807, 2.703, 6.712], [3.666, 8.881, 9.155], [2.865, 2.566, 6.34], [3.704, 9.423, 3.311], [9.299, 2.948, 5.407], [11.269, 4.53, 7.722], [8.503, 0.032, 8.869], [8.318, 2.638, 9.923], [5.53, 5.528, 9.287], [2.873, 6.016, 4.155], [8.18, 9.123, 7.351], [0.469, 9.869, 4.085], [1.758, 4.817, 1.202], [2.245, 5.296, 6.926], [6.976, 8.147, 9.843], [4.468, 2.751, 9.911], [8.411, 7.772, 1.554], [9.266, 0.091, 6.149], [2.61, 8.629, 5.871], [0.341, 4.937, 4.991], [0.673, 0.215, 6.109], [0.408, 7.446, 8.145], [9.219, 5.484, 3.507], [5.514, 5.384, 0.399], [6.711, 9.081, 4.151], [3.915, 2.828, 1.323], [4.372, 3.543, 4.35], [6.288, 1.46, 11.714], [0.077, 7.194, 2.495], [9.399, 6.734, 8.633], [10.977, 0.844, 3.891], [10.495, 7.542, 5.723], [1.592, 9.641, 0.643], [11.697, 11.697, 9.541], [8.246, 10.253, 11.222], [11.212, 8.198, 11.5], [9.908, 9.536, 9.194], [9.334, 10.194, 4.008], [8.068, 0.466, 1.759], [3.593, 0.837, 3.833], [5.314, 8.932, 6.85], [7.743, 6.486, 5.633], [3.396, 7.439, 1.022], [8.508, 5.309, 11.391], [10.702, 1.694, 7.867], [7.16, 3.27, 2.789], [11.074, 10.02, 6.896]]}}, "run_times": ["melt and quench on the learned potential PET-MAD-S 1.6 (with VASP's single points, to correct its pressure), 6 runs (99 to 102 atoms): 7,692 to 18,655 s each on 4 vCPUs (AMD EPYC).", "r²SCAN+rVV10 relaxation in VASP, 6 runs (99 to 102 atoms): 883 to 12,701 s each on 16 vCPUs (AMD EPYC, Intel Xeon).", "r²SCAN response to a field in VASP, 4 runs (99 to 102 atoms): 2,644 to 4,898 s each on 16 vCPUs (AMD EPYC, Intel Xeon).", "r²SCAN+rVV10 force constants in VASP, 4 runs (99 to 102 atoms): 1,084 to 2,257 s each on 16 vCPUs (AMD EPYC).", "r²SCAN+rVV10 elastic constants in VASP, 6 runs (99 to 102 atoms): 2,524 to 5,845 s each on 16 vCPUs (AMD EPYC, Intel Xeon).", "HSE06 levels in VASP, 4 runs (99 to 102 atoms): 401 to 592 s each on 16 vCPUs (AMD EPYC, Intel Xeon).", "r²SCAN optical spectrum in VASP, 4 runs (99 to 102 atoms): 1,202 to 2,177 s each on 16 vCPUs (AMD EPYC, Intel Xeon)."]}